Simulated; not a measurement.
{"formula": "Li6PbI8", "space_group": "Fm-3m", "property": "refractive index and optical absorption", "method": {"name": "r²SCAN+rVV10 by independent particles, moved to HSE06's gap, without excitons, local fields, phonons or spin–orbit coupling", "program": "dft", "known_error": "In our tests on 54 crystals with direct gaps over 1.2 eV, it missed the refractive index measured below the gap by 3% on average, while Abbe numbers were about a quarter too high, and absorption near the edge was often only half the measured."}, "notes": ["The onsets share the error of HSE06's gap. In our tests on ten halides of Tl or Pb, HSE06 without spin–orbit coupling missed the measured gap by 0.3 eV on average, either way.", "In our tests on five halides of Tl or Pb, HSE06's gap with the coupling was 0.4 to 1.0 eV narrower than the measured one.", "The remaining notes are on the crystal's structure and ground state.", "Without spin–orbit coupling, the gap in r²SCAN+rVV10 of a halide of Tl or Pb is typically about 10% too narrow.", "With spin–orbit coupling a gap in r²SCAN+rVV10 is usually too narrow, so it needn't be nearer the real one than the gap without."], "caution": "Some of these results are doubtful; see the notes after them.", "structure": {"cell": {"a": 12.132}, "sites": [["Li", "24d", 0, 0.25, 0.25], ["Pb", "4a", 0, 0, 0], ["I", "8c", 0.25, 0.25, 0.25], ["I", "24e", 0.2608, 0, 0]], "relaxed_in": "r²SCAN+rVV10", "starting_structure": "a calculated one from the Alexandria database"}, "values": {"refractive_index_at_long_wavelengths": 2.14, "electronic_permittivity": 4.59, "refractive_index_at_589_nm": 2.24, "abbe_number": 17, "onset_of_direct_absorption_at_1_per_μm_eV": 4.04, "onset_above_band_gap_eV": 0.36, "onset_of_direct_absorption_at_10_per_μm_eV": 4.15, "direct_absorption_at_589_nm_per_μm": 0, "efficiency_of_an_ideal_solar_cell_0.5_μm_thick_by_direct_absorption_percent": 0.0}, "ground_state": {"method": "r²SCAN+rVV10", "program": "dft", "energy_above_hull_meV_per_atom": 15, "magnetic_order": "none"}, "notes_on_the_results": {"notes": ["Every transition is moved up by 0.39 eV, which makes the least direct gap 4.04 eV, as in HSE06. The band gap in HSE06 is 3.68 eV, and without phonons nothing is absorbed between the two.", "The transition across r²SCAN+rVV10's least direct gap, at L, is allowed: its Kane energy 2|p|²/m is 1.81 eV, as a mean over polarisations.", "Up to 11 eV, the mean ε₂, smoothed by 0.1 eV, has peaks of 6.4 at 4.9 eV and 11 at 7.0 eV.", "Spin–orbit coupling, which is left out, narrows the least direct gap by 0.52 eV, and may move the onsets by as much. A solar cell's efficiency could be far from this one."]}, "run_times": {"this_property": ["HSE06 single point with band energies (15 atoms, 16 k-points, bands at 2 k-points): 29 s on 16 vCPUs (Intel Xeon).", "r²SCAN+rVV10 single point with independent-particle optics (15 atoms, 4×4×4 k-mesh, 163 bands, k·p interpolation between the k-points): 76 s on 4 vCPUs (Intel Xeon).", "r²SCAN+rVV10 single point with independent-particle optics (15 atoms, 4×4×4 k-mesh, 1 k-point for the optics, 38 empty bands): 34 s on 4 vCPUs (Intel Xeon).", "Together these used 15 vCPU-minutes."]}}